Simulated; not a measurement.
{"formula": "CuGeO3", "space_group": "Pmma", "property": "relaxed structure and ground state", "method": {"name": "PBE+D3", "program": "dft", "in_general": "The crystal is relaxed with density functional theory in a plane-wave PAW code, using PBE+D3, with spin. That is PBE, a GGA functional, with the D3(BJ) correction for dispersion forces. DFT starts from a learned potential's guess (PET-MAD or PET-OMat) where that lies near the starting structure, and from the starting structure too where the guess goes far. A few collinear magnetic orders are tried wherever a moment survives, and the relaxation keeps the starting symmetry unless such an order lowers it. All this is at 0 K, for perfectly ordered crystals, without zero-point energy, spin–orbit coupling or a Hubbard U."}, "values": {"volume_Å3_per_atom": 12.32, "density_g_per_cm3": 4.96, "formation_energy_eV_per_atom": -1.159, "band_gap_eV": 0.81, "least_direct_gap_eV": 1.04, "magnetic_order": "antiferromagnetic", "net_spin_moment_μB_per_formula_unit": 0.0, "largest_atomic_spin_moment_μB": 0.57}, "structure": {"cell": {"a": 8.467, "b": 2.98, "c": 4.883}, "sites": [["Cu", "2a", 0, 0, 0], ["Ge", "2f", 0.25, 0.5, 0.4233], ["O", "2e", 0.25, 0, 0.6299], ["O", "4j", 0.0787, 0.5, 0.2154]], "relaxed_in": "PBE+D3", "starting_structure": "a measured one from the Crystallography Open Database", "before_relaxation": {"space_group": "Pmma", "cell": {"a": 8.47, "b": 2.941, "c": 4.81}, "sites": [["Cu", "2a", 0, 0, 0], ["Ge", "2f", 0.25, 0.5, 0.4257], ["O", "2e", 0.25, 0, 0.63], ["O", "4j", 0.0838, 0.5, 0.2187]]}}, "measured": ["Measured at an unlisted temperature: a = 8.470 Å, b = 2.941 Å and c = 4.810 Å (Monatshefte für Chemie 98, 1352, 1967; COD 1539510). The relaxed volume is 2.8% larger. In the measured cell, the relaxed fractional coordinates put every atom within 0.05 Å of its measured place."], "notes_on_the_results": {"notes": ["Relaxed CuGeO₃: space group Pmma, 10 atoms in the primitive cell, 12.32 Å³ per atom, 4.96 g/cm³", "Neighbours: Cu has 6 O (4 at 1.94 and 2 at 2.78 Å) [CuO₄ square, angles 80 to 100°]. Ge has 4 O (2 at 1.77 and 2 at 1.80 Å) [GeO₄ tetrahedron]. O1 has 2 Ge at 1.80 Å (112° apart) and 2 Cu at 2.78 Å. O2 has 1 Ge at 1.77 Å and 2 Cu at 1.94 Å. The shortest Cu–Cu distance is 2.98 Å, Ge–Ge 2.98 Å and Cu–Ge 3.31 Å.", "The strongest bonds, judged by their lengths, form layers, and the shortest contact between those is Cu–O at 2.78 Å. The longer bonds between the layers would make it count as three-dimensional if all were about 0.1 Å shorter, so calling it layered says little about how firmly the layers hold.", "Formation energy: −1.159 eV per atom, from fcc Cu (space group Fm-3m), Ge (space group Fd-3m) and O₂ molecules.", "Magnetism: antiferromagnetic, with no net moment. Spins are opposed in all of the Cu–Cu pairs at 2.98 Å and in all at 4.23 Å. The spins form alternating (210) layers, 2.4 Å apart. The moments within atomic spheres, whose radii are about 0.4 of each atom's shortest bond and so grow with it, are Cu ±0.57 μB.", "This is the lowest state found from 15 collinear starts. On the structure relaxed from parallel spins, rougher runs with fewer k-points give the states these energies in meV per Cu, by the share of Cu–Cu pairs that are opposed: this order (all at 2.97 Å, all at 4.17 Å and none at 4.94 Å), −54; all at 2.97 Å, all at 4.17 Å and all at 4.94 Å, −54; all at 2.97 Å, half at 4.17 Å and all at 4.94 Å, −53; all at 2.97 Å, half at 4.17 Å and none at 4.94 Å, −52; parallel, 0. With each relaxed and with the full k-points, this state lies 60 meV per Cu below parallel spins. The list leaves out further states, from −52 up. In the list, the state at 0 is a metal.", "Band gap (PBE+D3): 0.81 eV, indirect. The least direct gap is 1.04 eV. That is in the zone of the magnetic cell, which is twice as large as the crystal's primitive cell and folds its bands."]}, "run_times": {"this_calculation": ["PBE+D3 single point, 18 runs: from 2 s (10 atoms, 150 k-points, light settings) to 58 s (10 atoms, 72 k-points, spin-polarised) on 4 vCPUs, summing to 5.1 min.", "PBE+D3 single point, 2 runs (40 atoms, 36 k-points, spin-polarised, light settings): 6 to 8 s each on 16 vCPUs (AMD EPYC).", "PBE+D3 relaxation, 6 runs (spin-polarised): from 14 s (10 atoms, 672 k-points, 2 steps) to 82 s (10 atoms, 324 k-points, 11 steps) on 16 vCPUs, summing to 5.2 min.", "PBE+D3 single point with band energies, 3 runs (20 atoms, 192 k-points, spin-polarised): from 14 s (bands at 41 k-points) to 47 s (bands at 117 k-points) on 16 vCPUs, summing to 88 s.", "s-dftd3, D3 dispersion energies at several volumes (10 atoms): 2 s on 4 vCPUs (AMD EPYC).", "Together these used 2.2 vCPU-hours."]}}